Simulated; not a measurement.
{"formula": "Sc2Ni2Sn3", "space_group": "Cmcm", "property": "relaxed structure and formation energy", "method": {"name": "r²SCAN", "program": "dft", "known_error": "On alloys and other crystals with few anions or none in our tests, it missed measured formation enthalpies by 0.05 eV per atom and volumes by 1.5% on average. Its competing phases and elements may have used any of our builds. Put on one zero, their energies agreed within 0.13 meV per atom in nine of ten, but about one magnetic run in fifty ended in another state."}, "notes": ["The values with spin–orbit coupling rest on a further run, with no atom moved. All the others leave it out.", "The hull is built from a list of measured and predicted phases of these elements, in the same method. Most of those were relaxed by a learned potential and then loosely by DFT, which in a few left the potential's cell as it was.", "In our tests the cohesive energies of 22 transition metals missed by 0.4 eV per atom on average, and a compound carries its elements' errors in proportion.", "The states at the Fermi level are averaged over about 0.1 eV.", "A label such as Sc1 counts that element's sites, in the structure's order.", "The formation energy is relative to hcp Sc (ferromagnetic in r²SCAN, unlike the real metal; the moments lower that metal by about 40 meV per Sc atom), ferromagnetic fcc Ni and grey Sn.", "Our list of phases has no other structure of this formula, so none was compared.", "r²SCAN puts grey tin, the reference for Sn, about 0.1 eV per atom too far below white tin, the metal (against the real difference in Mehl et al., arXiv:2010.07168). So a metal's formation energy can be about 0.1 eV too high for each Sn atom, as our fit to measured intermetallics also finds, with a wide scatter. That changes its energy above the hull only where elemental Sn is a competing phase."], "caution": "Some of these results are doubtful; see the notes after them.", "values": {"formation_energy_eV_per_atom": -0.47, "energy_above_hull_meV_per_atom": 84, "cohesive_energy_eV_per_atom": 4.35, "band_gap_eV": 0.0, "states_at_fermi_level_per_eV_per_atom": 0.51, "unenhanced_sommerfeld_coefficient_mJ_per_K2_per_mol_of_atoms": 1.19, "density_g_per_cm3": 6.88, "volume_Å3_per_atom": 19.44, "magnetic_order": "none", "formation_energy_with_spin_orbit_eV_per_atom": -0.47, "band_gap_with_spin_orbit_eV": 0.0, "states_at_fermi_level_with_spin_orbit_per_eV_per_atom": 0.51, "dimensions_of_bonding": 3, "is_polar": false, "nearest_neighbours_Å": {"Ni–Sn": 2.52, "Sc–Ni": 2.73, "Sc–Sn": 3.03}, "neighbours": {"Sc1": "9 Sn (4 at 3.03, 4 at 3.23 and 1 at 3.47 Å) and 3 Sc (2 at 3.59 and 1 at 3.68 Å)", "Sc2": "6 Ni (2 at 2.73 and 4 at 3.03 Å), 6 Sn (4 at 3.08 and 2 at 3.10 Å) and 1 Sc at 3.68 Å [2 more Sn at 3.54 Å]", "Ni": "4 Sn (2 at 2.52 and 2 at 2.54 Å), 3 Ni (2 at 2.72 and 1 at 2.77 Å) and 3 Sc (1 at 2.73 and 2 at 3.03 Å)", "Sn1": "6 Ni (4 at 2.52 and 2 at 2.54 Å) and 5 Sc (2 at 3.10, 1 at 3.47 and 2 at 3.54 Å)", "Sn2": "1 Ni at 2.54 Å, 2 Sn at 2.92 and 2.94 Å and 6 Sc (2 at 3.03, 2 at 3.08 and 2 at 3.23 Å)"}, "lowest_mixture_of_other_formulas": [{"formula": "Sc3Ni4Sn3", "space_group": "P3m1", "share_of_atoms": 0.714, "formation_energy_eV_per_atom": -0.634, "structure_is_from": "our own calculations"}, {"formula": "ScSn2", "space_group": "I4_1/amd", "share_of_atoms": 0.214, "formation_energy_eV_per_atom": -0.473, "structure_is_from": "the Materials Project"}, {"formula": "Sn", "share_of_atoms": 0.071}], "energy_above_that_mixture_meV_per_atom": 84}, "structure": {"cell": {"a": 4.206, "b": 18.846, "c": 6.867}, "sites": [["Sc", "4c", 0, 0.0278, 0.25], ["Sc", "4c", 0, 0.8328, 0.25], ["Ni", "8f", 0, 0.2921, 0.548], ["Sn", "4c", 0, 0.2121, 0.25], ["Sn", "8f", 0, 0.4233, 0.0375]], "relaxed_in": "r²SCAN", "before_relaxation": {"source": "a guess, made by putting other elements into a known structure and scaling its cell", "space_group": "Cmcm", "cell": {"a": 4.189, "b": 18.188, "c": 6.98}, "sites": [["Sc", "4c", 0, 0.0493, 0.25], ["Sc", "4c", 0, 0.8418, 0.25], ["Ni", "8f", 0, 0.3011, 0.5525], ["Sn", "4c", 0, 0.2217, 0.25], ["Sn", "8f", 0, 0.4317, 0.0576]]}}, "notes_on_the_results": {"notes": ["DFT reaches this structure both by itself and after a learned potential has taken the relaxation's first steps. No distortion of lower symmetry was looked for, except any that an order of spins or orbitals brings, so the crystal may be unstable against one.", "The crystal's relaxation moved far from the starting structure.", "No lower state came from starting with parallel or opposed spins."]}, "run_times": {"relaxation_and_ground_state": ["The learned potential PET-OMat, first guess at the structure, which DFT may not use (14 atoms): 10 s on 4 vCPUs (AMD EPYC).", "r²SCAN single point, 5 runs (14 atoms): from 17 s (120 k-points, light settings) to 33 s (36 k-points, spin-polarised) on 4 vCPUs (Intel Xeon), summing to 2.1 min.", "r²SCAN single point, 9 runs: from 6 s (14 atoms, 135 k-points, spin-polarised, light settings) to 48 s (28 atoms, 96 k-points, spin-polarised, light settings) on 16 vCPUs, summing to 3.0 min.", "r²SCAN relaxation, 2 runs (14 atoms): 10 s (60 k-points, 7 steps) and 21 s (162 k-points, 8 steps) on 16 vCPUs (AMD EPYC).", "r²SCAN single point with band energies (14 atoms, 200 k-points, bands at 168 k-points): 15 s on 16 vCPUs (AMD EPYC).", "r²SCAN single point with density of states (14 atoms, 100 k-points, 800-point k-mesh for the density of states): 14 s on 16 vCPUs (AMD EPYC).", "r²SCAN+SOC single point with density of states (14 atoms, 100 k-points, 800-point k-mesh for the density of states): 40 s on 16 vCPUs (AMD EPYC).", "Together these used 83 vCPU-minutes."]}}